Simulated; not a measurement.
{"formula": "GeSi", "space_group": "F-43m", "property": "point defect", "of": {"defect": "Pd on Ge's site"}, "method": {"name": "HSE06 supercell at one k-point, with the atoms relaxed from where r²SCAN left them after a search in PBEsol, and corrected for its size, with r²SCAN's changes of energy in a larger supercell of 256 atoms", "program": "VASP 6.6.1, with our DFT code for the band gap and the permittivities, our DFT code for the step to the valence-band top, and pydefect 0.10.1 for the correction", "known_error": "Twelve levels of V to Ni in five semiconductors, none an oxide or halide, lay 0.2 eV too near the valence band on average and up to 0.75; those tests had no larger supercell, no relaxation in the hybrid and no 4d or 5d guest. This method failed a later check on impurities of many sorts, though it would have passed without the cases in Ge. It missed 11 of 52 measured levels, and we allowed at most a fifth. With each missed one put at a band edge, it was off by 17% of the gap on average, and a guess of mid-gap by 24%. That leaves out 54 more, which it hadn't settled or hadn't been run for. Of the 33 in hosts other than Ge it missed 2, and was off by 9%, against that guess's 24%. Any check of this hybrid's levels against measurement, here or in the notes, used r²SCAN's step from the supercell's highest filled level to the valence-band top. None was repeated with the hybrid's own step, which is used here. That step is calculated in our DFT code, and is taken to be the same in VASP. None of our checks against measurement used the larger supercell that is used here, or its k-point."}, "notes": ["Each charge's spin was chosen at a k-point that splits degenerate levels, and in PBEsol unless another came close there, so a higher one may be the true one. Only the nearest neighbours are listed, so longer bonds may be left out."], "caution": "Some of these results are doubtful; see the notes after them.", "values": {"host_band_gap_eV": 1.1, "stable_charges": null, "transition_levels": [{"charges": "0/-1", "above_valence_band_eV": 0.76, "below_conduction_band_eV": 0.34}, {"charges": "-1/-2", "above_valence_band_eV": null, "below_conduction_band_eV": null}]}, "structure": {"cell": {"a": 5.545}, "sites": [["Ge", "4a", 0, 0, 0], ["Si", "4c", 0.25, 0.25, 0.25]], "relaxed_in": "r²SCAN", "starting_structure": "a calculated one from the Materials Project"}, "ground_state": {"method": "r²SCAN", "program": "our DFT code", "energy_above_hull_meV_per_atom": 13, "magnetic_order": "none"}, "notes_on_the_results": {"notes": ["Charges from 0 to −4 were calculated, in a supercell of 54 atoms whose images lie 11.8 Å apart. There, at one mean-value k-point, away from Γ, VASP relaxed 18 defect structures with PBEsol, and then, with r²SCAN, the best at each charge that the defect held. A relaxation stops, often at its first step in the second functional, once it is predicted to gain under 4 meV more in the first or 8 meV in the second, and that gain is counted. One that runs out of steps may have up to 50 meV left. The size correction (after Kumagai and Oba) uses a static permittivity of 13.0.", "VASP then relaxed the perfect cell and five of the defect's structures in HSE06, on the same lattice. The perfect cell's atoms hardly moved. The valence-band top is the perfect cell's highest level, moved by HSE06's own step from its k-point to the true top, and the gap of 1.1 eV is HSE06's by our DFT code. The step from the perfect cell's highest filled level to the valence-band top is 0.26 eV, by two HSE06 runs in our DFT code on r²SCAN's structures: the perfect supercell at its one k-point, and the crystal's own cell on a k-mesh. Having only one k-point shifts that level, usually downwards through the exact exchange, and counting the step from it cancels that error.", "With r²SCAN, VASP also relaxed the states that come within 1 eV of being stable in a larger supercell, of 256 atoms whose images lie 19.2 Å apart, and corrected them likewise. That changed their energies by +0.45 eV at 0, +0.46 eV at −1, +0.33 eV at −2 and +0.04 eV at −3. That cell is body-centred cubic, and its one k-point, the zone's corner P, at (¼, ¼, ¼), keeps the whole symmetry of a tetrahedral site. The first cell's k-point doesn't, and so it splits degenerate levels, and can lower a defect's energy and distort it falsely. So a distortion that is described here may be partly or wholly false. HSE06 wasn't run in that cell, and its energies at those charges are given the same changes. A still larger cell might move a level by up to as much again, either way.", "Only one spin was run at each charge in the larger supercell. At a charge of 0, a state with more unpaired electrons may lie as low there or lower, and would then move any level beside that charge. So near a band edge, and at so high a charge, (−1/−2) may not lie in the gap at all, given the error of the correction for the cell's size. In the larger supercell the last filled orbital at a charge of 0 is the defect's own, and lies in the gap, so a charge of +1 may well be stable too. That leaves the list of stable charges and the level (−1/−2) unsettled.", "As the Fermi level rises through the gap, the defect's charge seems to go from 0 to −1, then −2. (0/−1) lies 0.76 eV above the valence-band top and 0.34 eV below the conduction-band bottom. (−1/−2) isn't settled, and came out 0.87 eV above the valence-band top and 0.23 eV below the conduction-band bottom. No positive state was found to be stable in the gap.", "At a charge of −2, it has 4 Si at 2.27 to 2.30 Å, where Ge had 4 Si at 2.40 Å. At a charge of −1, with one unpaired electron and 37% of the atoms' spin on one Pd, it has 4 Si at 2.32 Å, where Ge had 4 Si at 2.40 Å. At a charge of 0, it has 4 Si at 2.31 to 2.38 Å, where Ge had 4 Si at 2.40 Å, and lies 0.3 Å off the site.", "The defect's own relaxation in HSE06 gained 0.01 eV at 0, 0.00 eV at −1, 0.00 eV at −2, 0.01 eV at −3 and 0.10 eV at −4.", "No figures are given for its capture of a hole at a charge of −1, since the atoms' relaxation between the two charges was calculated only in the first supercell, whose k-point can distort them falsely.", "Where Pd has a partly filled d or f shell, its levels are less sure, since its starting structures and spins come from semilocal functionals, and a hybrid too can misplace such a shell. No run was made at a positive charge, since the search stops where PBEsol shows no level of the defect's own for more holes, so such a state isn't ruled out.", "Another form of this crystal is 5 meV per atom lower, so this one may be unstable to a distortion that this supercell can't hold.", "The remaining notes are on the crystal's structure and ground state.", "At its size, the gap in r²SCAN is typically 20 to 40% too narrow, by our tests, and can be under half the real one."]}, "run_times": {"this_property": ["Our DFT code, r²SCAN single point (2 atoms, 6×6×6 k-mesh): 2 s on 4 vCPUs (AMD EPYC 9R05).", "Our DFT code, HSE06 single point with band energies (2 atoms, 7×7×7 k-mesh, bands at 3 k-points): 6 s on 16 vCPUs (AMD EPYC).", "Our DFT code, r²SCAN single point with band energies (2 atoms, 432 k-points, bands at 4 k-points): 3 s on 4 vCPUs (Intel Xeon 6975P-C).", "Our DFT code, r²SCAN DFPT Γ-point phonons, permittivity and Born charges with their ground state (2 atoms, 7×7×7 k-mesh, 10×10×10 k-mesh for the density and further k-points of its own for the field's response): 12 s on 4 vCPUs (Intel Xeon 6975P-C).", "pydefect, finite-size charge corrections, 27 runs: 1 to 5 s each on 4 vCPUs, summing to 78 s.", "Our DFT code, HSE06 single point of the perfect supercell for the step to the valence-band top (54 atoms, 1 k-point): 18 s on 16 vCPUs (Intel Xeon).", "Our DFT code, HSE06 single point with band edges for the step to the valence-band top (2 atoms, 576 k-points): 9 s on 16 vCPUs (Intel Xeon).", "Its runs, timed or not, include those on the perfect crystal, and the semilocal search for the defect's structures."]}}